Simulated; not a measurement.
{"formula": "YTi2Rh4Al", "space_group": "R-3m", "property": "Bader charges", "method": {"name": "r²SCAN, with Bader's analysis of the density", "program": "our DFT code", "known_error": "In our tests on over 100 crystals, our DFT code's and VASP's mean charges of an element differed by 0.01 e in the median, and by about 0.3 e at most, in perchlorates, where our DFT code's match a calculation with all the electrons."}, "notes": ["Sites are numbered by element in the order of the structure's list, and are given only where an element's atoms differ by 0.05 e or more.", "A Bader charge is not an oxidation state: in a salt it's usually smaller, and in an alloy it also counts how the atoms share the space.", "Our own script averages the atoms' charges, and gives any maximum of the density on a bond between two like atoms of a non-metal or metalloid to those atoms.", "Electrons between the atoms, as in an electride, count as an atom's unless the density has a maximum there."], "structure": {"cell": {"a": 4.327, "c": 23.733}, "sites": [["Y", "3a", 0, 0, 0], ["Ti", "6c", 0, 0, 0.2405], ["Rh", "6c", 0, 0, 0.1305], ["Rh", "6c", 0, 0, 0.3949], ["Al", "3b", 0, 0, 0.5]], "relaxed_in": "r²SCAN", "starting_structure": "a calculated one from the Alexandria database"}, "values": {"mean_charges_e": {"Y": 1.64, "Ti": 1.44, "Rh": -1.61, "Al": 1.94}, "charges_of_unlike_sites_e": {"Rh1": -1.47, "Rh2": -1.75}, "mean_basin_volumes_Å3": {"Y": 14.3, "Ti": 10.1, "Rh": 22.1, "Al": 5.7}}, "ground_state": {"method": "r²SCAN", "program": "our DFT code", "energy_above_hull_meV_per_atom": 92, "magnetic_order": "none"}, "run_times": {"this_property": ["Our DFT code, r²SCAN single point with Bader charges (8 atoms, 864 k-points): 26 s on 4 vCPUs (Intel Xeon)."]}}